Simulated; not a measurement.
{"formula": "BaCo2Sn8", "space_group": "Cccm", "property": "electric field gradients and quadrupole couplings", "method": {"name": "r²SCAN", "program": "dft", "known_error": "In our tests on 74 crystals, 83 quadrupole couplings of various elements lay typically 10% from the measured ones, and within 25% four times in five, though small ones can be far off."}, "notes": ["The gradients are for atoms at rest. Vzz is the tensor's principal value of largest size. A coupling is the size of eQVzz/h, for the isotope's tabulated quadrupole moment Q (Stone, IAEA, INDC(NDS)-0833, 2021). A site's number counts its element's sites in the structure's order.", "Spin–orbit coupling is left out, which can move the gradients at and beside Sn. In our tests it moved some heavy elements' by next to nothing, and Bi's in Bi₂Se₃ by over half.", "The remaining notes are on the crystal's structure and ground state.", "r²SCAN puts the magnetic metals Cr, Fe and Co too low in energy beside many of their compounds, so one that has been made can seem unstable, most of all where that element is among its competing phases. r²SCAN puts grey tin, the reference for Sn, about 0.1 eV per atom too far below white tin, the metal (against the real difference in Mehl et al., arXiv:2010.07168). So a metal's formation energy can be about 0.1 eV too high for each Sn atom, as our fit to measured intermetallics also finds, with a wide scatter. That changes its energy above the hull only where elemental Sn is a competing phase."], "caution": "Some of these results are doubtful; see the notes after them.", "values": {"sites": {"Ba": {"Vzz_1e21_V_per_m2": 5.1, "asymmetry": 0.2, "isotope": "137Ba", "quadrupole_coupling_size_MHz": 29.1, "highest_NQR_line_MHz": 14.7}, "Co": {"Vzz_1e21_V_per_m2": 1.83, "asymmetry": 0.69, "Vzz_axis": "at 75° to its shortest bond (to Sn)", "isotope": "59Co", "quadrupole_coupling_size_MHz": 18.6, "highest_NQR_line_MHz": 3.78}, "Sn1": {"Vzz_1e21_V_per_m2": 8.5, "asymmetry": 0.22}, "Sn2": {"Vzz_1e21_V_per_m2": -22.5, "asymmetry": 0.62}, "Sn3": {"Vzz_1e21_V_per_m2": 20.6, "asymmetry": 0.49}, "Sn4": {"Vzz_1e21_V_per_m2": -19.5, "asymmetry": 0.64}, "Sn5": {"Vzz_1e21_V_per_m2": 21.9, "asymmetry": 0.57}, "Sn6": {"Vzz_1e21_V_per_m2": -18.3, "asymmetry": 0.42}, "Sn7": {"Vzz_1e21_V_per_m2": -15.7, "asymmetry": 0.4}}}, "structure": {"cell": {"a": 10.371, "b": 15.044, "c": 13.965}, "sites": [["Ba", "8l", 0.0535, 0.1539, 0], ["Co", "16m", 0.0761, 0.3543, 0.3299], ["Sn", "4a", 0, 0, 0.25], ["Sn", "4b", 0, 0.5, 0.25], ["Sn", "8h", 0, 0.208, 0.25], ["Sn", "8k", 0.25, 0.25, 0.3937], ["Sn", "8l", 0.0139, 0.5963, 0], ["Sn", "16m", 0.1834, 0.3479, 0.1631], ["Sn", "16m", 0.2361, 0.0419, 0.3856]], "relaxed_in": "r²SCAN", "starting_structure": "a calculated one from the Materials Project"}, "ground_state": {"method": "r²SCAN", "program": "dft", "energy_above_hull_meV_per_atom": 37, "magnetic_order": "none"}, "notes_on_the_results": {"notes": ["At Co, a coarser mesh of k-points changes the gradient by 9%.", "By Löwdin's projections, Co's d orbitals hold 8.10 electrons, and dxy + dx²−y² − (dxz + dyz)/2 − dz² is +0.03, with z along the axis of Vzz. These counts move charge from anions to cations, so they compare only between sites with like neighbours, and to about 0.03 electron. A positive imbalance makes Vzz more positive, but uneven p orbitals, which aren't counted, often outweigh it.", "At Ba, Sn1, Sn2, Sn3, Sn4, Sn5, Sn6 and Sn7, a coarser mesh of k-points may change the gradient by up to a quarter, or by 0.04 × 10²¹ V/m² where it is small."]}, "run_times": {"this_property": ["r²SCAN single point with electric field gradients, 2 runs (44 atoms): 73 s (48 k-points) and 91 s (96 k-points) on 16 vCPUs (AMD EPYC).", "r²SCAN single point (44 atoms, 96 k-points): 2.0 min on 16 vCPUs (AMD EPYC).", "Together these used 76 vCPU-minutes."]}}